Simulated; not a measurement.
{"formula": "KVOCl4", "space_group": "C2", "property": "Bader charges", "method": {"name": "r²SCAN+rVV10, with Bader's analysis of the density", "program": "our DFT code", "known_error": "In our tests on over 100 crystals, our DFT code's and VASP's mean charges of an element differed by 0.01 e in the median, and by about 0.3 e at most, in perchlorates, where our DFT code's match a calculation with all the electrons."}, "notes": ["A Bader charge is not an oxidation state: in a salt it's usually smaller, and in an alloy it also counts how the atoms share the space.", "Our own script averages the atoms' charges, and gives any maximum of the density on a bond between two like atoms of a non-metal or metalloid to those atoms.", "The remaining notes are on the crystal's structure and ground state.", "The gap of a halide in r²SCAN+rVV10 is typically 25 to 35% too narrow, by our tests."], "caution": "The crystal's structure or ground state is in some doubt; see the notes after the results.", "values": {"mean_charges_e": {"K": 0.87, "V": 2.08, "O": -0.75, "Cl": -0.55}, "mean_basin_volumes_Å3": {"K": 20.0, "V": 7.6, "O": 14.8, "Cl": 28.8}}, "structure": {"cell": {"a": 11.63, "b": 4.142, "c": 6.897, "beta": 108.37}, "sites": [["K", "2a", 0, 0, 0], ["V", "2b", 0, 0.4063, 0.5], ["O", "2b", 0, 0.026, 0.5], ["Cl", "4c", 0.1393, 0.5072, 0.3409], ["Cl", "4c", 0.147, 0.5054, 0.8042]], "relaxed_in": "r²SCAN+rVV10", "starting_structure": "a calculated one from the Alexandria database"}, "ground_state": {"method": "r²SCAN+rVV10", "program": "our DFT code", "energy_above_hull_meV_per_atom": 0, "magnetic_order": "none"}, "notes_on_the_results": {"notes": ["The remaining notes are on the crystal's structure and ground state.", "The crystal's strongest bonds, judged by their lengths, formed layers before its relaxation, and now form a three-dimensional network."]}, "run_times": {"this_property": ["Our DFT code, r²SCAN+rVV10 single point with Bader charges (7 atoms, 240 k-points): 67 s on 4 vCPUs (Intel Xeon)."]}}